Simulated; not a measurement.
{"formula": "La2Pd4InSn", "space_group": "P-3m1", "property": "Mössbauer parameters", "of": {"nucleus": "119Sn"}, "method": {"name": "r²SCAN", "program": "dft", "known_error": "In our tests its isomer shifts missed 27 measured ones by 0.12 mm/s on average, and its splittings were typically a quarter off, and too large for tin(II)."}, "notes": ["The parameters are for atoms at rest. Velocities are for the γ ray of 23.87 keV. The splitting has the sign of eQVzz, for the excited level's tabulated quadrupole moment Q of −132 mb (Stone, IAEA, INDC(NDS)-0833, 2021).", "The isomer shift is against CaSnO₃ or SnO₂, from the density at the nucleus by a straight line that is fitted to the measured shifts of 27 sites. How well it ranks similar crystals hasn't been tested.", "Spin–orbit coupling is left out, which can move the gradients at and beside In and Sn. In our tests it moved some heavy elements' by next to nothing, and Bi's in Bi₂Se₃ by over half."], "values": {"sites": {"Sn": {"isomer_shift_mm_per_s": 1.69, "quadrupole_splitting_mm_per_s": -0.6, "Vzz_1e21_V_per_m2": 7.3, "asymmetry": 0, "Vzz_axis": "along c"}}}, "structure": {"cell": {"a": 4.664, "c": 9.384}, "sites": [["La", "2d", "1/3", "2/3", 0.251], ["Pd", "2d", "1/3", "2/3", 0.5775], ["Pd", "2d", "1/3", "2/3", 0.9257], ["In", "1a", 0, 0, 0], ["Sn", "1b", 0, 0, 0.5]], "relaxed_in": "r²SCAN", "starting_structure": "a calculated one from the Open Quantum Materials Database"}, "ground_state": {"method": "r²SCAN", "program": "dft", "energy_above_hull_meV_per_atom": 16, "magnetic_order": "none"}, "notes_on_the_results": {"notes": ["At Sn, a coarser mesh of k-points changes the quadrupole splitting by 0.07 mm/s.", "By Löwdin's projections, Sn's valence shell holds 1.37 s and 2.92 p electrons, of which the p orbital along the axis of Vzz holds 0.95 electrons, and the two across it 0.98 each on average. These counts move charge from anions to cations, so they compare only between sites with like neighbours, and to about 0.03 electron. In our tests an imbalance of under 0.2 electron followed the gradient poorly. In a few test crystals an s electron was worth about +3.6 mm/s of shift, and a p electron −0.4."]}, "run_times": {"this_property": ["r²SCAN single point with electric field gradients, 2 runs (8 atoms): 10 s (1,344 k-points) and 19 s (2,700 k-points) on 16 vCPUs (AMD EPYC).", "r²SCAN single point (8 atoms, 576 k-points): 26 s on 4 vCPUs (AMD EPYC).", "Together these used 9.5 vCPU-minutes."]}}